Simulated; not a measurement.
{"formula": "Li4InAsO6", "space_group": "C2", "property": "point defect", "of": {"defect": "Sn on In's site"}, "method": {"name": "r²SCAN supercell at one k-point, searched from several starting structures in PBEsol, corrected for its size, and set against HSE06's band edges", "program": "VASP 6.6.1, with our DFT code for the band edges and the permittivity, and pydefect 0.10.1 for the correction"}, "notes": ["Charges from +1 to −1 were calculated, in a supercell of 96 atoms whose images lie 10.2 Å apart. There, at one mean-value k-point, away from Γ, VASP relaxed ten defect structures with PBEsol, and then, with r²SCAN, the best at each charge that the defect held. A relaxation stops, often at its first step in the second functional, once it is predicted to gain under 4 meV more in the first or 8 meV in the second, and that gain is counted. One that runs out of steps may have up to 50 meV left. The size correction (after Kumagai and Oba) uses a static permittivity of 12.1 to 18.3 by axis.", "The remaining notes are on the crystal's structure and ground state.", "The gap in r²SCAN is typically 20 to 30% too narrow, by our tests."], "caution": "Some of these results are doubtful; see the notes after them.", "structure": {"cell": {"a": 5.172, "b": 9.079, "c": 5.083, "beta": 109.05}, "sites": [["Li", "2a", 0, 0, 0], ["Li", "2a", 0, 0.2927, 0], ["Li", "2a", 0, 0.6666, 0], ["Li", "2b", 0, 0.819, 0.5], ["In", "2b", 0, 0.4836, 0.5], ["As", "2b", 0, 0.152, 0.5], ["O", "4c", 0.218, 0.0094, 0.729], ["O", "4c", 0.2222, 0.1524, 0.2791], ["O", "4c", 0.2166, 0.2977, 0.7289]], "relaxed_in": "r²SCAN", "starting_structure": "a calculated one from the Open Quantum Materials Database"}, "values": {"host_band_gap_eV": 4.89, "stable_charges": null, "transition_levels": [{"charges": "+1/0", "above_valence_band_eV": null, "below_conduction_band_eV": null}, {"charges": "0/-1", "above_valence_band_eV": null, "below_conduction_band_eV": null}], "formation_energy_with_fermi_level_at_valence_band_top_eV": {"+1": -2.69, "0": null, "-1": 5.24}, "formation_energy_with_fermi_level_in_mid_gap_eV": -0.24, "growth_for_these_energies": {"favours_the_defect": "most", "chemical_potentials_from_elements_at_0_K_eV": {"Sn": -0.51, "In": -0.49}, "in_equilibrium_with": ["the phases into which the crystal would decompose, in its place", "solid Li₃AsO₄ from the Materials Project", "solid LiInO₂ from the Materials Project", "solid InAs from the Materials Project", "solid In₂O₃ from the Materials Project", "solid Li₂SnO₃"]}, "unpaired_electrons": {"+1": 0, "0": 1, "-1": 0}}, "ground_state": {"method": "r²SCAN", "program": "our DFT code", "energy_above_hull_meV_per_atom": 89, "magnetic_order": "none"}, "notes_on_the_results": {"notes": ["Aligned by the mean electrostatic potential, HSE06's valence-band top lies 0.82 eV below r²SCAN's, and its conduction-band bottom 0.29 eV above r²SCAN's, whose gap is 3.78 eV with the supercell's settings. Unless it is said below, a deep level stays put while those edges move, so its depth changes by that edge's shift.", "The charges' crossing (+1/−1) lies 3.97 eV above the valence-band top.", "At a charge of +1, it has 6 O at 2.08 Å, where In had 6 O at 2.15 Å. At a charge of −1, it has 6 O at 2.00 to 2.14 Å, where In had 6 O at 2.15 Å. At a charge of 0 the defect has the localised electron. 30% of its orbital is on one As, with 64% in all on six O nearby. The As's 6 bonds to O, of 1.83 to 1.90 Å, lengthen by between 0.00 and 0.38 Å.", "These energies put the crystal 89 meV per atom above its competing phases of other formulas, so it is taken as level with them, which narrows the chemical potentials' range or fixes them.", "The following capture's numbers are only for information, and aren't settled, since the energy of one of its two charges isn't. At a charge of 0 the defect can capture a hole from the valence-band top, which frees 3.67 eV. The atoms then move, by 2.3 amu^½ Å in mass-weighted distance, and give 2.07 eV to phonons, so the emission peaks at 1.61 eV. Of that relaxation, 0.47 eV is the correction for the cell's size, mostly for the ions' polarisation beyond it. The motion and its forces are only those within the cell. By the forces that set off that motion, the phonons' mean energy is 57 meV, and so the Huang–Rhys factor is 36. That makes the band 0.81 eV wide at half its height in the cold, and 0.90 eV at 300 K. The two states' parabolas cross 0.31 eV up, which is the classical barrier to capture without light. Any error in HSE06's gap passes into these energies.", "At a charge of 0 the electron is loosely trapped. In our tests such ones came out up to 1.1 eV deeper than in HSE06, so that charge's energy and levels aren't settled.", "These numbers aren't settled, and are only for information. The charges that came out stable are +1, 0 and −1. With the Fermi level at the valence-band top, the formation energy came out at 0.98 eV at a charge of 0. A localised carrier's energy is from an orbital of the distorted cell without it, and moves with its band edge from r²SCAN to HSE06. Counted from the valence-band top, the runs put the level (+1/0) at 3.67 eV and the level (0/−1) at 4.26 eV.", "O₂ is taken as no richer than at 1000 K and 1 bar, and all else is at 0 K. With the Fermi level less than 2.69 eV above the valence-band top its energy is below zero, so it would form until it had pushed the Fermi level back. No growth is in equilibrium with so unstable a crystal. Its own atoms' chemical potentials are on average 0.09 eV higher than those that are used, and one element's may be many times that, which would shift the formation energies, but not the levels.", "Only the nearest neighbours are listed, so longer bonds may be left out. HSE06 often makes so wide a gap too narrow, by a few tenths of an eV or, in the widest, by over 2 eV, so levels may lie further from one edge or both than is given, and one just inside the true gap may be missed. The edges' error also passes into the formation energies of charged states, and of those with a shallow or localised carrier."], "on_the_method": {"known_error": "Twenty donors' levels were 0.15 eV from measured ones on average, but the seven deeper than 0.1 eV were 0.4 off and the worst 1.4; formation energies were 0.5 eV off for Schottky and Frenkel pairs, nearly all in halides, and a like calculation of neutral oxygen vacancies was 0.8 eV off."}}, "run_times": {"this_property": ["Our DFT code, r²SCAN single point (12 atoms, 100 k-points): 17 s on 4 vCPUs (Intel Xeon).", "Our DFT code, HSE06 single point with band energies (12 atoms, 48 k-points, bands at 1 k-point): 2.2 min on 16 vCPUs (Intel Xeon).", "Our DFT code, r²SCAN single point with band energies (12 atoms, 192 k-points, bands at 4 k-points): 28 s on 4 vCPUs (Intel Xeon).", "Our DFT code, r²SCAN DFPT Γ-point phonons, permittivity and Born charges with their ground state (12 atoms, 100 k-points, further k-points of its own for the field's response): 37 s on 16 vCPUs (Intel Xeon).", "pydefect, finite-size charge corrections, 13 runs: 1 to 4 s each on 4 vCPUs (AMD EPYC), summing to 28 s.", "Its runs, timed or not, include those on the perfect crystal, and any on an element, but not those behind its hull of competing phases."]}}